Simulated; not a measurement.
{"formula": "Ca3CeTh2As6", "space_group": "C2/m", "property": "orbital make-up of the electronic states", "method": {"name": "r²SCAN+rVV10, with Löwdin's projections of the states", "program": "our DFT code", "known_error": "In our tests on 61 crystals, our DFT code and VASP agreed within 0.05 eV on a centre and 1 point on a share nine times in ten, but another choice of orbitals often changes a share by 10 to 60% of itself, and typically moves a centre by 0.1 eV, or by 0.3 for an early metal's d and 0.7 for a metal's p."}, "notes": ["Our DFT code projects the states on free atoms' orbitals, made orthogonal by Löwdin's method, and our own script averages over energy, so counts and shares are approximate.", "A shell's centre is the mean energy of the middle 80% of its filled states, over all its element's atoms, and its marks are the means around their 10% and 90% points. Its count includes its share of the bonds, so a formally empty shell has one too.", "Energies are from the valence-band top, and states are counted down to −12 eV, or −17 for Ce 5d, Th 6d, As 4s and As 4p. A shell may have gaps between its marks, so its centre is a mean and needn't be a level. Weight in a distant band can pull a mark far out, and the centre too.", "The shares of the highest filled and the lowest empty state are means over any states that are degenerate with them. Those within 0.3 eV can differ, since a flatter band nearby can outweigh that state.", "In reality the 5f states of Th are much changed by spin–orbit coupling and by correlation, which are left out, so their figures are only a rough guide.", "The rest of the states lies in shells that aren't named, such as most elements' outer s, or in no orbital, as between the atoms. Most metals' empty p shells aren't projected on, so their neighbours' counts and shares take in part of that weight.", "The empty d shell of Ca is projected on for the shares, and not for the counts.", "The d shells of Ca, Ce and Th are wide enough to take in part of the neighbours' states, so their weight in the filled states can be too high.", "The f shell of Th is empty in the free atom, so its count is mixed in from other states, and its weight in the filled states depends much on the projection.", "These states are calculated without spin–orbit coupling, which would split Ce 4f, Th 5f and Th 6d.", "The remaining notes are on the crystal's structure and ground state.", "r²SCAN leaves the 4f electron of trivalent Ce at the Fermi level, which can make an insulator a metal. A partly filled 4f shell has several states in r²SCAN, and a calculation can end in one that is up to 0.1 eV per atom above the lowest."], "caution": "The crystal's structure or ground state is in some doubt; see the notes after the results.", "values": {"filled_shells": {"Ce 5d": {"electrons_per_atom": 2.2, "centre_eV": null, "lower_mark_eV": null, "upper_mark_eV": -0.8}, "Ce 4f": {"electrons_per_atom": 1.0, "centre_eV": -0.57, "lower_mark_eV": -1.5, "upper_mark_eV": -0.2}, "Th 6d": {"electrons_per_atom": 2.5, "centre_eV": null, "lower_mark_eV": null, "upper_mark_eV": -0.9}, "Th 5f": {"electrons_per_atom": 0.5, "centre_eV": -0.88, "lower_mark_eV": -4.0, "upper_mark_eV": -0.3}, "As 4s": {"electrons_per_atom": 1.6, "centre_eV": -9.43, "lower_mark_eV": -9.9, "upper_mark_eV": -8.5}, "As 4p": {"electrons_per_atom": 4.1, "centre_eV": -1.4, "lower_mark_eV": -2.7, "upper_mark_eV": -0.4}}, "shares_within_0.3_eV_of_the_valence_band_top_percent": {"As 4p": 61, "Ce 4f": 16, "Th 5f": 10, "Ca 3d": 7, "Th 6d": 3, "Ce 5d": 1, "the rest": 2}, "shares_within_0.3_eV_of_the_conduction_band_bottom_percent": {"Ce 4f": 90, "Th 6d": 3, "As 4p": 2, "Ca 3d": 2, "Th 5f": 1, "the rest": 1}, "shares_of_the_highest_filled_state_percent": {"As 4p": 56, "Ce 4f": 30, "Th 5f": 13, "the rest": 1}, "shares_of_the_lowest_empty_state_percent": {"Ce 4f": 85, "Th 6d": 6, "Ca 3d": 5, "Ce 5d": 2, "As 4p": 1, "the rest": 1}}, "structure": {"cell": {"a": 7.384, "b": 12.787, "c": 7.273, "beta": 109.78}, "sites": [["Ca", "2a", 0, 0, 0], ["Ca", "4g", 0, 0.3331, 0], ["Ce", "2d", 0, 0.5, 0.5], ["Th", "4h", 0, 0.1667, 0.5], ["As", "4i", 0.2503, 0, 0.7392], ["As", "8j", 0.2446, 0.3353, 0.7398]], "relaxed_in": "r²SCAN+rVV10", "starting_structure": "a calculated one from the Alexandria database"}, "ground_state": {"method": "r²SCAN+rVV10", "program": "our DFT code", "energy_above_hull_meV_per_atom": 1, "magnetic_order": "none"}, "notes_on_the_results": {"notes": ["Part of Ce 5d lies far down, among the s bands, which pull its lower mark down to −8.8 eV, and can pull its centre too, which comes out at −2.32 eV, so neither is given as a value.", "Part of Th 6d lies far down, among the s bands, which pull its lower mark down to −9.1 eV, and can pull its centre too, which comes out at −2.49 eV, so neither is given as a value.", "The remaining notes are on the crystal's structure and ground state.", "At its size, the gap in r²SCAN+rVV10 is typically 20 to 40% too narrow, by our tests, and can be under half the real one.", "Its Ce comes out tetravalent, with no moment, which is doubtful in a compound without N, O, F or Cl: in our tests Ce was trivalent in all 30 such compounds that had a gap and a measured structure, though most of their formulas ask for that. So the real crystal, if it exists, may have moments on Ce, and then a narrower gap or none, whatever the method's usual error."]}, "run_times": {"this_property": ["Our DFT code, r²SCAN+rVV10 single point with density of states, 2 runs (12 atoms, 5×5×5 k-mesh, 648-point k-mesh for the density of states): 88 to 91 s each on 16 vCPUs (Intel Xeon).", "Of these, the runs added for the analysis of the shells (methods run: r²SCAN+rVV10) used 23 vCPU-minutes.", "Of these, the runs added for the analysis of the band edges (methods run: r²SCAN+rVV10) used 24 vCPU-minutes.", "A calculation may also rest on runs that weren't added for it."]}}